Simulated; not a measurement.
{"formula": "VCo2Rh", "space_group": "P4/mmm", "property": "relaxed structure and formation energy", "method": {"name": "r²SCAN", "program": "dft", "known_error": "On magnetic metals in our tests, it missed measured formation enthalpies by 0.08 eV per atom and volumes by 2% on average. Its competing phases and elements may have used any of our builds. Put on one zero, their energies agreed within 0.13 meV per atom in nine of ten, but about one magnetic run in fifty ended in another state."}, "notes": ["A learned potential took the relaxation's first steps, and DFT finished it. No distortion of lower symmetry was looked for, except any that an order of spins or orbitals brings, so the crystal may be unstable against one.", "The hull is built from a list of measured and predicted phases of these elements, in the same method. Most of those were relaxed by a learned potential and then loosely by DFT, which in a few left the potential's cell as it was.", "In our tests the cohesive energies of 22 transition metals missed by 0.4 eV per atom on average, and a compound carries its elements' errors in proportion.", "The states at the Fermi level are averaged over about 0.1 eV.", "The formation energy is relative to bcc V, ferromagnetic fcc Co (lower in r²SCAN than its usual form) and fcc Rh.", "Our list of phases has no other structure of this formula, so none was compared.", "r²SCAN puts the magnetic metals Cr, Fe and Co too low in energy beside many of their compounds, so one that has been made can seem unstable, most of all where that element is among its competing phases. In our tests, the formation energies of CoSb, Co₂P, Zr₂Co, HfCo₂, FeGe, FeSi and Cr₃Si lay about 0.1 to 0.2 eV per atom above measured ones, but those of Pt's alloys with Cr or Fe (CrPt₃, FePt, FePt₃ and Fe₃Pt) lay about as far below.", "r²SCAN can give a metal moments that are too large, or that the real one lacks, and can choose the wrong order."], "values": {"formation_energy_eV_per_atom": -0.178, "energy_above_hull_meV_per_atom": 43, "cohesive_energy_eV_per_atom": 5.07, "band_gap_eV": 0.0, "states_at_fermi_level_per_eV_per_atom": 0.58, "unenhanced_sommerfeld_coefficient_mJ_per_K2_per_mol_of_atoms": 1.37, "density_g_per_cm3": 9.36, "volume_Å3_per_atom": 12.05, "magnetic_order": "ferrimagnetic", "kind_of_order_is_decided_in_this_method": true, "net_moment_μB_per_formula_unit": 1.82, "dimensions_of_bonding": 3, "is_polar": false, "nearest_neighbours_Å": {"Co–Co": 2.53, "V–Rh": 2.53}, "neighbours": {"V": "4 Rh at 2.53 Å and 8 Co at 2.60 Å [cuboctahedron]", "Co": "4 Co at 2.53 Å, 4 V at 2.60 Å and 4 Rh at 2.60 Å [cuboctahedron]", "Rh": "4 V at 2.53 Å and 8 Co at 2.60 Å [cuboctahedron]"}, "shortest_distances_of_other_pairs_Å": {"V–V": 3.58, "Rh–Rh": 3.58}, "lowest_mixture_of_other_formulas": [{"formula": "VRh", "space_group": "Cmmm", "share_of_atoms": 0.5, "formation_energy_eV_per_atom": -0.442, "structure_is_from": "the Materials Project"}, {"formula": "Co", "share_of_atoms": 0.5}], "energy_above_that_mixture_meV_per_atom": 43}, "structure": {"cell": {"a": 3.582, "c": 3.757}, "sites": [["V", "1a", 0, 0, 0], ["Co", "2e", 0, 0.5, 0.5], ["Rh", "1c", 0.5, 0.5, 0]], "relaxed_in": "r²SCAN", "before_relaxation": {"source": "a calculated one from the Alexandria database", "space_group": "P4/mmm", "cell": {"a": 3.621, "c": 3.632}, "sites": [["V", "1a", 0, 0, 0], ["Co", "2e", 0, 0.5, 0.5], ["Rh", "1c", 0.5, 0.5, 0]]}}, "run_times": {"relaxation_and_ground_state": ["The learned potential PET-OMat, first guess at the structure, which DFT may not use (4 atoms): 9 s on 4 vCPUs (AMD EPYC).", "r²SCAN single point (4 atoms, 200 k-points, spin-polarised): 15 s on 4 vCPUs (AMD EPYC).", "r²SCAN relaxation (4 atoms, 768 k-points, spin-polarised, 7 steps): 15 s on 4 vCPUs (AMD EPYC).", "r²SCAN relaxation, 3 runs (4 atoms, spin-polarised): from 9 s (4,056 k-points, 5 steps) to 45 s (4,212 k-points, 9 steps) on 16 vCPUs (AMD EPYC), summing to 68 s.", "r²SCAN single point, 11 runs (light settings): from 6 s (4 atoms, 896 k-points) to 28 s (8 atoms, 448 k-points, spin-polarised) on 4 vCPUs (AMD EPYC), summing to 2.5 min.", "r²SCAN single point (8 atoms, 8×8×8 k-mesh, spin-polarised, light settings): 13 s on 16 vCPUs (AMD EPYC).", "r²SCAN single point with band energies (4 atoms, 4,056 k-points, bands at 370 k-points, spin-polarised): 11 s on 16 vCPUs (AMD EPYC).", "Together these used 37 vCPU-minutes."]}}